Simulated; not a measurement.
{"formula": "Cs2K4Cu2O5", "space_group": "C2", "property": "relaxed structure and formation energy", "method": {"name": "r²SCAN+U (U = 3 eV on Cu)", "program": "dft", "known_error": "On oxides, oxysalts and halides of mono- and divalent Cu in our tests, each left out of the fit of its elements' energies, it missed measured formation enthalpies by 0.02 eV per atom on average. Its competing phases and elements may have used any of our builds. Put on one zero, their energies agreed within 0.13 meV per atom in nine of ten, but about one magnetic run in fifty ended in another state."}, "notes": ["A learned potential took the relaxation's first steps, and DFT finished it. No distortion of lower symmetry was looked for, except any that an order of spins or orbitals brings, so the crystal may be unstable against one.", "The hull is built from a list of measured and predicted phases of these elements, in the same method. Most of those were relaxed by a learned potential and then loosely by DFT, which in a few left the potential's cell as it was.", "The energies of the metals with a U, and of O₂, F₂ and Cl₂, each have a shift that is fitted to measured formation enthalpies.", "A label such as K1 counts that element's sites, in the structure's order.", "The formation energy is relative to bcc Cs, bcc K, Cu's fitted energy and O₂'s fitted energy.", "Our list of phases has no other structure of this formula, so none was compared.", "Its gap is called direct or indirect in the zone of the magnetic cell, which is twice as large as the crystal's primitive cell and folds its bands.", "In our tests on ten oxides and oxychlorides of divalent Cu, the gap in r²SCAN with a U missed measured ones by 0.4 eV on average, and was from 1.0 too narrow to 0.4 too wide.", "r²SCAN+U can choose the wrong magnetic order, or give one to a crystal that really has none.", "With a U, an order of the d orbitals can distort a crystal far more than it really does."], "caution": "Some of these results are doubtful; see the notes after them.", "structure": {"cell": {"a": 6.961, "b": 11.302, "c": 6.816, "beta": 90.29}, "sites": [["Cs", "4c", 0.1681, 0, 0.2983], ["K", "2a", 0, 0.2672, 0], ["K", "2a", 0, 0.7374, 0], ["K", "2b", 0, 0.2788, 0.5], ["K", "2b", 0, 0.7156, 0.5], ["Cu", "4c", 0.1973, 0.4988, 0.1901], ["O", "2a", 0, 0.5093, 0], ["O", "4c", 0.2029, 0.8586, 0.7177], ["O", "4c", 0.2069, 0.1461, 0.7346]], "relaxed_in": "r²SCAN+U (U = 3 eV on Cu)", "before_relaxation": {"source": "a calculated one from the Open Quantum Materials Database", "space_group": "C2/m", "cell": {"a": 6.89, "b": 11.431, "c": 6.788, "beta": 91.8}, "sites": [["Cs", "4i", 0.3224, 0, 0.7136], ["K", "4g", 0, 0.23, 0], ["K", "4h", 0, 0.2252, 0.5], ["Cu", "4i", 0.2052, 0, 0.2034], ["O", "2a", 0, 0, 0], ["O", "8j", 0.2244, 0.3494, 0.7385]]}}, "values": {"formation_energy_eV_per_atom": -1.211, "energy_above_hull_meV_per_atom": 24, "band_gap_eV": 1.29, "gap_is_direct": true, "least_direct_gap_eV": 1.29, "density_g_per_cm3": 3.9, "volume_Å3_per_atom": 20.62, "magnetic_order": "antiferromagnetic", "kind_of_order_is_decided_in_this_method": true, "net_moment_μB_per_formula_unit": 0.0, "dimensions_of_bonding": 3, "is_polar": true, "nearest_neighbours_Å": {"Cu–O": 1.84, "K–O": 2.58, "Cs–O": 3.04}, "neighbours": {"Cs": "5 O at 3.04 to 3.41 Å and 1 Cu at 3.36 Å", "K1": "5 O (2 at 2.69, 1 at 2.74 and 2 at 3.00 Å)", "K2": "5 O (1 at 2.58, 2 at 2.76 and 2 at 2.91 Å)", "K3 and K4": "4 O at 2.61 to 2.71 Å [KO₄, with angles of 96 to 146°]", "Cu": "3 O (1 at 1.84, 1 at 1.86 and 1 at 1.89 Å) [CuO₃ trigonal plane]", "O1": "2 Cu at 1.89 Å (173° apart), 2 K at 2.58 and 2.74 Å and 2 Cs at 3.09 Å", "O2 and O3": "1 Cu at 1.84 to 1.86 Å, 4 K at 2.61 to 3.00 Å and 2 Cs at 3.04 to 3.41 Å"}, "shortest_distances_of_other_pairs_Å": {"K–Cu": 3.22, "K–K": 3.41, "Cs–Cs": 3.62, "Cs–K": 3.62, "Cu–Cu": 3.77}, "lowest_mixture_of_other_formulas": [{"formula": "CsK2CuO2", "space_group": "Pnma", "share_of_atoms": 0.577, "formation_energy_eV_per_atom": -1.236, "structure_is_from": "our own calculations"}, {"formula": "K3Cu2O4", "space_group": "Cmcm", "share_of_atoms": 0.173, "formation_energy_eV_per_atom": -1.235, "structure_is_from": "the Materials Project"}, {"formula": "K3CuO3", "space_group": "P-1", "share_of_atoms": 0.135, "formation_energy_eV_per_atom": -1.244, "structure_is_by_analogy": true}, {"formula": "Cs2O2", "space_group": "Immm", "share_of_atoms": 0.115, "formation_energy_eV_per_atom": -1.218, "structure_is_from": "the Materials Project"}], "energy_above_that_mixture_meV_per_atom": 24}, "notes_on_the_results": {"notes": ["The crystal's relaxation began in space group C2/m with 13 atoms in the primitive cell, and didn't keep that symmetry.", "Through its 3 O, Cu shares a corner with 1 Cu (Cu–O–Cu 173°). That count leaves out Cs and K.", "Occupations of the d shells' natural orbitals, out of 1 for each spin, with U = 3 eV on Cu: Cu, majority 1.00 × 2, 0.99 × 2, 0.97 and minority 1.00 × 2, 0.98, 0.96, 0.49.", "The electrons with a U may settle in several states, and this is the lowest that a search found in this cell. The orbitals with a U have less symmetry than the starting structure, and the atoms were free to follow."]}, "run_times": {"relaxation_and_ground_state": ["The learned potential PET-MAD, first guess at the structure, which DFT may not use (13 atoms): 9 s on 4 vCPUs (AMD EPYC).", "r²SCAN+U single point, 16 runs: from 17 s (13 atoms, 32 k-points, light settings) to 77 s (26 atoms, 16 k-points, spin-polarised, light settings) on 4 vCPUs (Intel Xeon), summing to 12 min.", "r²SCAN+U single point, 6 runs (26 atoms, spin-polarised, light settings): from 16 s (12 k-points) to 26 s (18 k-points) on 16 vCPUs (Intel Xeon), summing to 2.0 min.", "r²SCAN+U search for the lowest filling of the orbitals, 3 runs (spin-polarised, light settings): from 69 s (26 atoms, 9 k-points) to 2.3 min (13 atoms, 12 k-points) on 4 vCPUs (Intel Xeon), summing to 4.6 min.", "r²SCAN+U relaxation, 6 runs (spin-polarised): from 25 s (13 atoms, 32 k-points, 2 steps) to 2.6 min (26 atoms, 90 k-points, 2 steps) on 16 vCPUs (Intel Xeon), summing to 5.9 min.", "r²SCAN+U single point with band energies, 2 runs (26 atoms, 90 k-points, spin-polarised): 62 s (bands at 31 k-points) and 89 s (bands at 72 k-points) on 16 vCPUs (Intel Xeon).", "Together these used 3.9 vCPU-hours."]}}